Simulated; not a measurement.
{"material": "amorphous Ge₇₃Ga₁₈Ta₉ oxide", "family": "optical oxide films and glasses", "design": {"base": "Ge", "second": "Ta", "second_percent": 9, "third": "Ga", "third_percent": 18, "fourth": null, "fourth_percent": 0}, "nominal_atomic_percent": {"Ga": 6.09, "Ge": 24.7, "O": 66.16, "Ta": 3.05}, "method": "One cell of this glass, which learned potentials quenched from the melt and DFT then relaxed. One cell's values scatter about the glass's. Springs kept the hot anions from pairing. So fast a quench leaves more disorder than a real glass has, and the composition may really crystallise or unmix. VASP then calculated the cells in r²SCAN+rVV10 at one k-point, without spin. A cell counts as relaxed if no force is over 0.15 eV/Å. A learned potential proposes how the ions follow a strain or a field, and directions in which it slides are pinned. That can leave one cell's modulus a fifth too high. The moduli are Voigt's averages, an upper bound. Neighbours are counted within 1.32 times the cation's usual distance to its three nearest anions, and their means are over the cations. The mean bond length averages each kind of bond's median. The formation energy is from the elements' crystals and molecules, whose runs had their own cutoff and k-meshes, with no correction. The electrons' responses are plain r²SCAN's. The spectrum is of independent electrons on a finer mesh, with the empty bands raised by HSE06's shift. Tauc's line is fitted where α is 30,000 to 200,000 per cm, and no gap is given where it ends well below the cells' lowest transitions. The index is at 633 nm, from ε∞ in a finite field, with that spectrum's dispersion.", "check_against_measurements": {"summary": "Against measurements on dense films and bulk glasses of oxides and oxynitrides, this method's mean error, and its root-mean-square error in a change, were: density 1% low and 5% (45 cases); Young's modulus 18% low and 21% (29 cases); index 1% high and 3% (34 cases); dielectric constant κ 3% low and 37% (76 cases); Tauc gap 13% low and 23% (31 cases, and 1 with no value). Over amorphous materials of all sorts, they were 1% high and 2% for 50 bond lengths, and 1% high and 13% for 53 coordination numbers. No formation energy or thermal conductivity was compared.", "properties": {"density": {"bar": "met", "least_change_taken_as_resolved": "12%"}, "Young's modulus": {"bar": "missed, with an error in a change of 21% (23% among films), against a bar of 11% and 64% for predicting no change", "least_change_taken_as_resolved": "26%"}, "refractive index": {"bar": "missed, with an error in a change of 4.1% among films, against a bar of 3.5% and 19% for predicting no change", "least_change_taken_as_resolved": "7%"}, "dielectric constant κ": {"bar": "missed, with an error in a change of 37% (45% among films), against a bar of 15% and 90% for predicting no change", "least_change_taken_as_resolved": "57%"}, "Tauc gap": {"bar": "missed, with an error in a change of 23%, against a bar of 9% and 39% for predicting no change", "least_change_taken_as_resolved": "26%"}, "mean bond length": {"bar": "missed, with an error in a change of 2.7% among films, against a bar of 2% and 22% for predicting no change", "least_change_taken_as_resolved": "4%"}, "mean coordination number": {"bar": "missed, with an error in a change of 13% (15% among films), against a bar of 10% and 69% for predicting no change", "least_change_taken_as_resolved": "17%"}}}, "atoms_in_the_cell": {"Ga": 5, "Ge": 25, "O": 65, "Ta": 3}, "density_g_per_cm3": 4.219, "youngs_modulus_gpa": 42.959, "mean_coordination": 4.182, "mean_bond_length_angstrom": 1.79, "formation_energy_ev_per_atom": -1.865, "bulk_modulus_gpa": 31.0, "shear_modulus_gpa": 16.926, "failures": [], "structure_from_the_learned_potential": {"cubic_cell_side_angstrom": 11.436, "positions_angstrom": {"Ga": [[0.457, 8.738, 1.293], [1.584, 1.197, 8.596], [2.95, 10.792, 1.578], [1.887, 1.997, 0.076], [9.913, 2.304, 6.61]], "Ge": [[9.656, 7.053, 2.473], [0.619, 4.388, 2.191], [6.934, 8.803, 1.89], [4.053, 2.251, 6.688], [10.442, 10.783, 8.74], [9.942, 4.971, 0.069], [6.929, 6.805, 5.367], [0.154, 3.933, 9.076], [7.059, 5.812, 8.188], [9.172, 4.917, 4.828], [2.445, 5.068, 7.199], [0.391, 2.087, 4.338], [3.686, 4.418, 1.878], [1.479, 7.875, 5.762], [4.298, 7.225, 0.625], [8.421, 3.282, 9.308], [6.252, 1.029, 8.83], [3.868, 11.035, 10.163], [3.883, 9.406, 7.158], [8.07, 10.911, 6.927], [4.379, 6.834, 9.009], [11.042, 8.242, 9.967], [2.401, 6.848, 2.994], [8.98, 10.149, 11.282], [6.037, 9.623, 4.743]], "O": [[5.767, 7.87, 4.657], [8.583, 4.138, 10.813], [9.986, 5.605, 3.429], [10.856, 1.018, 3.359], [0.859, 4.41, 7.579], [7.539, 1.866, 9.659], [9.49, 6.46, 0.801], [4.556, 3.057, 2.465], [11.32, 0.735, 8.205], [7.531, 5.45, 4.451], [8.163, 7.911, 2.784], [5.821, 7.567, 1.352], [11.206, 8.045, 5.856], [2.71, 1.314, 7.216], [2.072, 3.73, 1.271], [9.466, 9.88, 7.465], [8.26, 7.843, 5.857], [5.847, 5.986, 9.432], [9.368, 8.632, 10.332], [5.44, 2.131, 7.737], [2.101, 8.104, 4.128], [4.221, 5.435, 0.582], [0.522, 3.744, 3.784], [6.16, 6.005, 6.71], [9.839, 5.679, 6.289], [7.583, 4.151, 8.081], [10.699, 3.913, 1.238], [0.278, 9.785, 9.376], [0.672, 7.734, 11.239], [6.741, 10.945, 8.084], [2.209, 9.099, 6.758], [2.426, 0.656, 10.18], [2.122, 6.256, 5.985], [5.259, 0.642, 10.211], [3.437, 5.46, 3.288], [10.053, 3.14, 8.475], [3.781, 10.445, 8.539], [0.204, 1.421, 0.467], [3.564, 3.933, 6.513], [2.045, 1.59, 4.023], [1.015, 6.068, 2.223], [7.471, 10.421, 5.377], [9.095, 0.342, 1.08], [1.18, 10.393, 1.803], [6.244, 9.947, 3.029], [11.128, 5.154, 10.211], [10.484, 9.895, 0.811], [3.974, 7.73, 10.438], [3.968, 11.139, 3.091], [1.327, 2.801, 9.75], [3.05, 5.748, 8.686], [4.563, 1.787, 5.06], [8.657, 1.096, 7.017], [4.665, 7.944, 7.691], [10.971, 8.13, 2.735], [7.411, 9.683, 0.466], [4.711, 10.145, 5.797], [9.248, 11.269, 9.927], [0.143, 1.969, 6.009], [3.012, 7.857, 1.676], [3.798, 10.069, 0.152], [11.016, 7.335, 8.474], [9.306, 3.242, 5.132], [2.957, 1.237, 1.372], [8.421, 6.845, 8.354]], "Ta": [[9.76, 7.41, 7.007], [10.83, 0.257, 1.613], [3.745, 1.512, 3.369]]}}, "structure_relaxed_by_dft": {"cubic_cell_side_angstrom": 11.383, "positions_angstrom": {"Ga": [[0.675, 8.634, 1.139], [1.588, 1.149, 8.59], [3.045, 10.767, 1.704], [1.868, 1.982, 0.136], [9.833, 2.32, 6.574]], "Ge": [[9.588, 7.09, 2.43], [0.533, 4.38, 2.201], [6.889, 8.757, 1.854], [4.062, 2.269, 6.718], [10.406, 10.682, 8.693], [9.826, 4.967, 0.06], [6.837, 6.785, 5.271], [0.136, 3.896, 9.054], [6.989, 5.761, 8.1], [9.101, 4.903, 4.753], [2.384, 5.066, 7.15], [0.443, 2.071, 4.372], [3.628, 4.467, 1.83], [1.41, 7.88, 5.752], [4.159, 7.31, 0.583], [8.34, 3.253, 9.248], [6.219, 0.979, 8.86], [3.843, 10.927, 10.186], [3.857, 9.394, 7.126], [8.003, 10.86, 6.888], [4.334, 6.821, 8.929], [11.137, 8.109, 9.813], [2.324, 6.844, 3.02], [9.125, 9.96, 11.261], [5.969, 9.635, 4.677]], "O": [[5.663, 7.88, 4.604], [8.465, 4.158, 10.731], [9.973, 5.672, 3.419], [10.985, 0.855, 3.457], [0.828, 4.358, 7.545], [7.515, 1.819, 9.68], [9.359, 6.446, 0.79], [4.568, 3.146, 2.42], [11.253, 0.732, 8.218], [7.46, 5.428, 4.353], [8.05, 7.837, 2.819], [5.632, 7.603, 1.427], [11.083, 8.065, 5.775], [2.712, 1.307, 7.201], [2.01, 3.733, 1.293], [9.389, 9.811, 7.407], [8.157, 7.82, 5.809], [5.768, 5.915, 9.348], [9.473, 8.452, 10.276], [5.392, 2.143, 7.84], [2.042, 8.131, 4.119], [4.07, 5.514, 0.519], [0.408, 3.729, 3.789], [6.09, 5.948, 6.616], [9.745, 5.654, 6.228], [7.523, 4.097, 7.985], [10.565, 3.898, 1.237], [0.355, 9.628, 9.087], [0.857, 7.572, 11.047], [6.667, 10.864, 8.047], [2.177, 9.079, 6.745], [2.395, 0.606, 10.212], [2.03, 6.232, 5.911], [5.252, 0.563, 10.256], [3.408, 5.492, 3.266], [9.979, 3.126, 8.437], [3.71, 10.393, 8.542], [0.201, 1.434, 0.664], [3.556, 3.949, 6.522], [2.16, 1.812, 4.067], [0.931, 6.074, 2.252], [7.414, 10.421, 5.314], [9.183, 11.246, 1.304], [1.291, 10.275, 1.96], [6.236, 9.96, 2.962], [11.053, 5.125, 10.181], [10.931, 9.954, 0.339], [3.952, 7.799, 10.319], [4.018, 11.154, 3.222], [1.295, 2.756, 9.752], [2.947, 5.799, 8.635], [4.661, 1.859, 5.104], [8.581, 1.105, 7.011], [4.668, 7.925, 7.61], [10.821, 8.297, 2.476], [7.493, 9.413, 0.369], [4.678, 10.17, 5.783], [9.202, 11.111, 9.896], [0.151, 1.998, 6.044], [2.812, 7.873, 1.634], [3.801, 9.971, 0.253], [11.001, 7.174, 8.334], [9.219, 3.22, 5.071], [3.003, 1.251, 1.421], [8.344, 6.808, 8.312]], "Ta": [[9.663, 7.384, 6.952], [10.985, 0.062, 1.705], [3.846, 1.613, 3.41]]}}, "run_times": ["melt and quench on the learned potential PET-MAD-S 1.6 (with VASP's single points, to correct its pressure), 6 runs (98 to 103 atoms): 9,445 to 12,781 s each on 4 vCPUs (AMD EPYC, Intel Xeon).", "r²SCAN+rVV10 relaxation in VASP, 6 runs (98 to 103 atoms): 656 to 3,853 s each on 16 vCPUs (AMD EPYC, Intel Xeon).", "r²SCAN response to a field in VASP, 4 runs (98 to 103 atoms): 1,637 to 4,235 s each on 16 vCPUs (AMD EPYC, Intel Xeon).", "r²SCAN+rVV10 force constants in VASP, 4 runs (98 to 103 atoms): 1,333 to 1,620 s each on 16 vCPUs (AMD EPYC, Intel Xeon).", "r²SCAN+rVV10 elastic constants in VASP, 6 runs (98 to 103 atoms): 1,656 to 2,595 s each on 16 vCPUs (AMD EPYC, Intel Xeon).", "HSE06 levels in VASP, 4 runs (98 to 103 atoms): 287 to 586 s each on 16 vCPUs (AMD EPYC, Intel Xeon).", "r²SCAN optical spectrum in VASP, 4 runs (98 to 103 atoms): 843 to 1,729 s each on 16 vCPUs (AMD EPYC, Intel Xeon).", "r²SCAN response to a field in VASP (again, by damped steps, as the Born charges had missed their sum rule), 2 runs (98 atoms): 2,666 to 4,863 s each on 16 vCPUs (AMD EPYC, Intel Xeon)."]}